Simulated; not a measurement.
{"material": "amorphous Hf₈₄Zr₁₆ oxide", "family": "amorphous high-κ oxides", "design": {"base": "Hf", "second": "Zr", "second_percent": 16, "third": null, "third_percent": 0, "fourth": null, "fourth_percent": 0, "nitrogen": 0}, "nominal_atomic_percent": {"Hf": 28.0, "O": 66.67, "Zr": 5.33}, "method": "One cell of this glass, which learned potentials quenched from the melt and DFT then relaxed. One cell's values scatter about the glass's. Springs kept the hot anions from pairing. So fast a quench leaves more disorder than a real glass has, and the composition may really crystallise or unmix. VASP then calculated the cells in r²SCAN+rVV10 at one k-point, without spin. A learned potential proposes how the ions follow a strain or a field, and directions in which it slides are pinned. That can leave one cell's modulus a fifth too high. The moduli are Voigt's averages, an upper bound. Neighbours are counted within 1.32 times the cation's usual distance to its three nearest anions, and their means are over the cations. The mean bond length averages each kind of bond's median. The formation energy is from the elements' crystals and molecules, with no correction. The electrons' responses are plain r²SCAN's. The spectrum is of independent electrons on a finer mesh, with the empty bands raised by HSE06's shift. Tauc's line is fitted where α is 30,000 to 200,000 per cm, and no gap is given where it ends well below the cells' lowest transitions. The index is at 633 nm, from ε∞ in a finite field, with that spectrum's dispersion.", "check_against_measurements": {"summary": "Against measurements on dense films and bulk glasses of oxides and oxynitrides, this method's mean error, and its root-mean-square error in a change, were: density 1% low and 5% (45 cases); Young's modulus 18% low and 21% (29 cases); index 1% high and 3% (34 cases); dielectric constant κ 3% low and 37% (76 cases); Tauc gap 13% low and 23% (31 cases, and 1 with no value). Over amorphous materials of all sorts, they were 1% high and 2% for 50 bond lengths, and 1% high and 13% for 53 coordination numbers. No formation energy or thermal conductivity was compared.", "properties": {"density": {"bar": "met", "least_change_taken_as_resolved": "12%"}, "Young's modulus": {"bar": "missed, with an error in a change of 21% (23% among films), against a bar of 11% and 64% for predicting no change", "least_change_taken_as_resolved": "26%"}, "refractive index": {"bar": "missed, with an error in a change of 4.1% among films, against a bar of 3.5% and 19% for predicting no change", "least_change_taken_as_resolved": "7%"}, "dielectric constant κ": {"bar": "missed, with an error in a change of 37% (45% among films), against a bar of 15% and 90% for predicting no change", "least_change_taken_as_resolved": "57%"}, "Tauc gap": {"bar": "missed, with an error in a change of 23%, against a bar of 9% and 39% for predicting no change", "least_change_taken_as_resolved": "26%"}, "mean bond length": {"bar": "missed, with an error in a change of 2.7% among films, against a bar of 2% and 22% for predicting no change", "least_change_taken_as_resolved": "4%"}, "mean coordination number": {"bar": "missed, with an error in a change of 13% (15% among films), against a bar of 10% and 69% for predicting no change", "least_change_taken_as_resolved": "17%"}}}, "atoms_in_the_cell": {"Hf": 28, "O": 66, "Zr": 5}, "density_g_per_cm3": 9.262, "youngs_modulus_gpa": 150.739, "mean_coordination": 6.818, "mean_bond_length_angstrom": 2.129, "formation_energy_ev_per_atom": -3.737, "bulk_modulus_gpa": 127.62, "shear_modulus_gpa": 57.837, "failures": [], "structure_from_the_learned_potential": {"cubic_cell_side_angstrom": 10.571, "positions_angstrom": {"Hf": [[10.084, 0.12, 5.212], [4.717, 1.664, 3.382], [1.267, 2.428, 3.602], [3.505, 5.676, 3.652], [7.929, 9.663, 8.636], [2.824, 0.101, 5.718], [7.954, 9.437, 2.241], [1.479, 8.165, 10.203], [4.766, 8.831, 3.62], [0.988, 0.506, 8.391], [6.423, 4.244, 5.333], [4.534, 8.868, 8.948], [4.92, 7.042, 0.992], [2.848, 0.319, 0.765], [0.532, 5.444, 5.367], [3.029, 3.436, 6.444], [6.717, 0.015, 5.638], [10.432, 8.102, 7.325], [8.149, 5.746, 2.949], [8.568, 2.237, 8.111], [0.825, 4.851, 9.029], [5.793, 0.978, 0.174], [3.142, 7.467, 6.261], [9.898, 1.803, 0.482], [8.612, 5.46, 7.784], [8.137, 6.895, 10.56], [5.327, 5.401, 8.416], [7.399, 7.622, 5.98]], "O": [[7.007, 6.115, 4.557], [4.253, 5.29, 1.812], [6.751, 8.802, 4.44], [9.251, 6.652, 6.135], [6.808, 2.416, 9.6], [1.156, 1.261, 10.305], [9.854, 1.975, 4.25], [6.57, 0.533, 2.146], [6.701, 5.952, 6.954], [4.184, 6.92, 7.886], [3.309, 1.99, 4.826], [10.248, 9.025, 3.944], [1.508, 9.502, 1.359], [8.21, 0.127, 4.251], [9.68, 6.006, 9.477], [9.122, 5.184, 1.195], [6.126, 10.268, 9.194], [1.133, 7.287, 6.037], [3.564, 7.578, 2.517], [1.477, 6.429, 3.607], [1.713, 4.587, 0.276], [7.516, 3.876, 3.552], [8.075, 8.959, 0.109], [3.984, 1.822, 10.384], [2.734, 5.406, 5.711], [6.006, 8.39, 2.053], [4.719, 4.13, 4.284], [1.335, 0.493, 4.317], [4.547, 7.105, 4.876], [6.409, 1.962, 4.681], [0.766, 7.103, 1.219], [0.005, 9.242, 9.015], [9.255, 0.402, 1.834], [8.897, 9.314, 6.482], [2.431, 4.063, 8.194], [8.14, 2.637, 1.235], [3.404, 7.578, 10.294], [2.825, 1.982, 2.115], [9.92, 5.168, 3.743], [7.934, 3.708, 6.834], [4.816, 10.532, 4.975], [8.621, 7.55, 2.136], [2.452, 1.432, 7.249], [3.948, 10.494, 2.649], [1.267, 6.916, 8.602], [3.63, 9.287, 7.096], [6.733, 5.885, 1.293], [4.529, 9.881, 0.272], [7.448, 0.815, 7.278], [4.851, 4.482, 10.122], [1.232, 3.504, 5.303], [2.216, 4.216, 2.86], [5.946, 7.359, 9.768], [7.273, 5.141, 9.362], [4.982, 3.968, 6.964], [5.419, 2.786, 1.681], [6.365, 8.985, 7.076], [8.986, 0.708, 9.484], [10.124, 1.331, 7.108], [0.17, 2.958, 1.947], [10.463, 4.773, 7.207], [9.886, 3.251, 9.398], [2.74, 8.873, 4.603], [8.357, 7.634, 8.312], [2.518, 9.837, 9.369], [0.966, 9.804, 6.631]], "Zr": [[3.442, 3.621, 0.899], [1.313, 8.426, 3.08], [6.811, 3.918, 0.453], [8.124, 1.952, 3.181], [0.526, 5.199, 1.932]]}}, "structure_relaxed_by_dft": {"cubic_cell_side_angstrom": 10.529, "positions_angstrom": {"Hf": [[10.023, 0.161, 5.239], [4.725, 1.692, 3.379], [1.269, 2.409, 3.593], [3.465, 5.665, 3.625], [7.908, 9.625, 8.633], [2.799, 0.089, 5.692], [8.027, 9.384, 2.4], [1.475, 8.128, 10.154], [4.756, 8.806, 3.607], [0.966, 0.505, 8.372], [6.389, 4.197, 5.314], [4.545, 8.842, 8.89], [4.899, 7.058, 0.991], [2.882, 0.3, 0.76], [0.494, 5.437, 5.325], [3.023, 3.413, 6.392], [6.676, 0.02, 5.65], [10.389, 8.06, 7.295], [8.061, 5.743, 2.921], [8.486, 2.252, 8.107], [0.874, 4.86, 8.96], [5.847, 0.959, 0.22], [3.103, 7.425, 6.258], [9.88, 1.777, 0.48], [8.596, 5.43, 7.777], [8.091, 6.914, 10.51], [5.303, 5.356, 8.386], [7.354, 7.576, 5.987]], "O": [[6.977, 6.078, 4.555], [4.211, 5.286, 1.791], [6.769, 8.782, 4.437], [9.209, 6.605, 6.113], [6.816, 2.41, 9.526], [1.19, 1.282, 10.263], [9.82, 2.0, 4.28], [6.579, 0.509, 2.237], [6.678, 5.9, 6.944], [4.199, 6.897, 7.852], [3.257, 1.967, 4.789], [10.045, 9.002, 3.803], [1.512, 9.458, 1.349], [8.175, 0.177, 4.284], [9.7, 6.057, 9.44], [8.981, 5.068, 1.154], [6.102, 10.264, 9.145], [1.086, 7.292, 5.94], [3.538, 7.575, 2.504], [1.449, 6.403, 3.571], [1.674, 4.527, 0.269], [7.421, 3.864, 3.436], [8.027, 8.969, 0.113], [4.037, 1.779, 10.366], [2.699, 5.399, 5.688], [6.03, 8.322, 2.104], [4.657, 4.085, 4.264], [1.294, 0.448, 4.283], [4.528, 7.086, 4.868], [6.377, 1.999, 4.72], [0.747, 7.062, 1.193], [0.008, 9.185, 8.996], [9.274, 0.398, 1.858], [8.848, 9.262, 6.452], [2.508, 4.089, 8.169], [8.048, 2.486, 1.164], [3.39, 7.54, 10.23], [2.784, 1.97, 2.091], [9.836, 5.164, 3.707], [7.926, 3.692, 6.77], [4.79, 10.492, 4.967], [8.619, 7.492, 2.053], [2.425, 1.44, 7.215], [3.952, 10.479, 2.634], [1.346, 6.907, 8.484], [3.597, 9.257, 7.067], [6.671, 5.883, 1.284], [4.57, 9.785, 0.305], [7.43, 0.798, 7.271], [4.862, 4.433, 10.091], [1.228, 3.501, 5.279], [2.179, 4.199, 2.84], [5.949, 7.34, 9.731], [7.258, 5.124, 9.329], [4.98, 3.931, 6.916], [5.407, 2.762, 1.681], [6.305, 8.943, 7.067], [9.024, 0.7, 9.43], [10.074, 1.32, 7.073], [0.1, 2.946, 1.974], [10.447, 4.755, 7.177], [9.838, 3.276, 9.342], [2.708, 8.824, 4.585], [8.302, 7.593, 8.261], [2.525, 9.808, 9.339], [0.955, 9.762, 6.611]], "Zr": [[3.437, 3.602, 0.877], [1.26, 8.409, 3.069], [6.841, 3.926, 0.476], [8.121, 1.961, 3.162], [0.48, 5.155, 1.904]]}}, "run_times": ["melt and quench on the learned potential PET-MAD-S 1.6 (with VASP's single points, to correct its pressure), 6 runs (99 to 102 atoms): 6,706 to 7,341 s each on 4 vCPUs (AMD EPYC).", "r²SCAN+rVV10 relaxation in VASP, 6 runs (99 to 102 atoms): 318 to 1,533 s each on 16 vCPUs (AMD EPYC).", "r²SCAN response to a field in VASP, 4 runs (99 to 102 atoms): 930 to 1,986 s each on 16 vCPUs (AMD EPYC, Intel Xeon).", "r²SCAN+rVV10 force constants in VASP, 4 runs (99 to 102 atoms): 448 to 720 s each on 16 vCPUs (AMD EPYC).", "r²SCAN+rVV10 elastic constants in VASP, 6 runs (99 to 102 atoms): 886 to 2,136 s each on 16 vCPUs (AMD EPYC, Intel Xeon).", "HSE06 levels in VASP, 4 runs (99 to 102 atoms): 185 to 259 s each on 16 vCPUs (AMD EPYC).", "r²SCAN optical spectrum in VASP, 4 runs (99 to 102 atoms): 508 to 580 s each on 16 vCPUs (AMD EPYC, Intel Xeon)."]}